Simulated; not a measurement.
{"formula": "C4H7NO5", "space_group": "P2_12_12_1", "property": "Bader charges", "method": {"name": "r²SCAN+rVV10, with Bader's analysis of the density", "program": "our DFT code", "known_error": "In our tests on over 100 crystals, our DFT code's and VASP's mean charges of an element differed by 0.01 e in the median, and by about 0.3 e at most, in perchlorates, where our DFT code's match a calculation with all the electrons."}, "notes": ["Sites are numbered by element in the order of the structure's list, and are given only where an element's atoms differ by 0.05 e or more.", "A Bader charge is not an oxidation state: in a salt it's usually smaller, and in an alloy it also counts how the atoms share the space.", "Our own script averages the atoms' charges, and gives any maximum of the density on a bond between two like atoms of a non-metal or metalloid to those atoms.", "The remaining notes are on the crystal's structure and ground state.", "In a crystal of molecules, the gap in r²SCAN+rVV10 was typically 35 to 45% narrower than by G₀W₀ in our tests."], "structure": {"cell": {"a": 5.884, "b": 7.881, "c": 11.703}, "sites": [["C", "4a", 0.004, 0.0696, 0.0663], ["C", "4a", 0.0115, 0.9185, 0.1481], ["C", "4a", 0.2189, 0.5667, 0.4992], ["C", "4a", 0.2211, 0.9299, 0.2237], ["H", "4a", 0.0434, 0.943, 0.5295], ["H", "4a", 0.0098, 0.1866, 0.1167], ["H", "4a", 0.0024, 0.2041, 0.7737], ["H", "4a", 0.0764, 0.1839, 0.3697], ["H", "4a", 0.1338, 0.4301, 0.2938], ["H", "4a", 0.1577, 0.0092, 0.9195], ["H", "4a", 0.1723, 0.3005, 0.6696], ["O", "4a", -0.0032, 0.2682, 0.4162], ["O", "4a", 0.1066, 0.441, 0.9301], ["O", "4a", 0.1908, 0.0709, 0.9909], ["O", "4a", 0.2283, 0.5702, 0.6034], ["O", "4a", 0.2471, 0.9414, 0.7845], ["N", "4a", 0.1419, 0.2022, 0.7231]], "relaxed_in": "r²SCAN+rVV10", "starting_structure": "a measured one from the Crystallography Open Database"}, "values": {"mean_charges_e": {"C": 1.09, "H": 0.44, "O": -1.23, "N": -1.31}, "charges_of_unlike_sites_e": {"C1": 0.54, "C2": 0.56, "C3": 1.72, "C4": 1.54, "H1": 0.66, "H2": 0.09, "H3": 0.49, "H4": 0.63, "H5": 0.1, "H6": 0.64, "H7": 0.49, "O1": -1.18, "O2": -1.23, "O3": -1.2, "O4": -1.26, "O5": -1.27}, "mean_basin_volumes_Å3": {"C": 5.4, "H": 3.0, "O": 15.5, "N": 15.4}}, "ground_state": {"method": "r²SCAN+rVV10", "program": "our DFT code", "energy_above_hull_meV_per_atom": 144, "magnetic_order": "none"}, "notes_on_the_results": {"notes": ["The remaining notes are on the crystal's structure and ground state.", "Its volume ends 5% smaller than in the measured structure from which it began. The calculation leaves out thermal and zero-point expansion."]}, "run_times": {"this_property": ["Our DFT code, r²SCAN+rVV10 single point with Bader charges (68 atoms, 80 k-points): 65 s on 16 vCPUs (Intel Xeon)."]}}